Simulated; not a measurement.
{"formula": "K2Sc2ZrTe6", "space_group": "C2/m", "property": "orbital make-up of the electronic states", "method": {"name": "r²SCAN+rVV10, with Löwdin's projections of the states", "program": "our DFT code", "known_error": "In our tests on 61 crystals, our DFT code and VASP agreed within 0.05 eV on a centre and 1 point on a share nine times in ten, but another choice of orbitals often changes a share by 10 to 60% of itself, and typically moves a centre by 0.1 eV, or by 0.3 for an early metal's d and 0.7 for a metal's p."}, "notes": ["Our DFT code projects the states on free atoms' orbitals, made orthogonal by Löwdin's method, and our own script averages over energy, so counts and shares are approximate.", "A shell's centre is the mean energy of the middle 80% of its filled states, over all its element's atoms, and its marks are the means around their 10% and 90% points. Its count includes its share of the bonds, so a formally empty shell has one too.", "Energies are from the valence-band top, and states are counted down to −17 eV. A shell may have gaps between its marks, so its centre is a mean and needn't be a level. Weight in a distant band can pull a mark far out, and the centre too.", "The shares of the highest filled and the lowest empty state are means over any states that are degenerate with them. Those within 0.3 eV can differ, since a flatter band nearby can outweigh that state.", "The rest of the states lies in shells that aren't named, such as most elements' outer s, or in no orbital, as between the atoms. Most metals' empty p shells aren't projected on, so their neighbours' counts and shares take in part of that weight.", "The d shell of Sc is wide enough to take in part of the neighbours' states, so its weight in the filled states can be too high.", "These states are calculated without spin–orbit coupling, which would split Te 5p.", "The remaining notes are on the crystal's structure and ground state.", "Without spin–orbit coupling, a narrow gap in r²SCAN+rVV10 of a compound of Sb, Te, Hg or Tl can be too wide as well as too narrow.", "With spin–orbit coupling a gap in r²SCAN+rVV10 is usually too narrow, so it needn't be nearer the real one than the gap without."], "structure": {"cell": {"a": 7.228, "b": 12.514, "c": 8.622, "beta": 106.34}, "sites": [["K", "4g", 0, 0.1664, 0], ["Sc", "4h", 0, 0.3318, 0.5], ["Zr", "2c", 0, 0, 0.5], ["Te", "4i", 0.2677, 0, 0.2996], ["Te", "8j", 0.2357, 0.1642, 0.702]], "relaxed_in": "r²SCAN+rVV10", "starting_structure": "a calculated one from the Alexandria database"}, "values": {"filled_shells": {"K 3p": {"electrons_per_atom": 6.0, "centre_eV": -14.44, "lower_mark_eV": -14.5, "upper_mark_eV": -14.4}, "Sc 3d": {"electrons_per_atom": 1.7, "centre_eV": null, "lower_mark_eV": null, "upper_mark_eV": -1.3}, "Zr 4d": {"electrons_per_atom": 2.7, "centre_eV": null, "lower_mark_eV": null, "upper_mark_eV": -1.7}, "Te 5s": {"electrons_per_atom": 1.8, "centre_eV": -10.77, "lower_mark_eV": -11.3, "upper_mark_eV": -9.8}, "Te 5p": {"electrons_per_atom": 4.7, "centre_eV": -2.35, "lower_mark_eV": -3.7, "upper_mark_eV": -1.1}}, "shares_within_0.3_eV_of_the_valence_band_top_percent": {"Te 5p": 91, "Sc 3d": 4, "Zr 4d": 3, "the rest": 2}, "shares_within_0.3_eV_of_the_conduction_band_bottom_percent": {"Zr 4d": 46, "Sc 3d": 35, "Te 5p": 10, "Te 5s": 1, "the rest": 8}, "shares_of_the_highest_filled_state_percent": {"Te 5p": 99, "the rest": 1}, "shares_of_the_lowest_empty_state_percent": {"Zr 4d": 43, "Sc 3d": 38, "Te 5p": 10, "Te 5s": 1, "the rest": 9}}, "ground_state": {"method": "r²SCAN+rVV10", "program": "our DFT code", "energy_above_hull_meV_per_atom": 10, "magnetic_order": "none"}, "notes_on_the_results": {"notes": ["Part of Sc 3d lies far down, among the s bands, which pull its lower mark down to −6.8 eV, and can pull its centre too, which comes out at −2.31 eV, so neither is given as a value.", "Part of Zr 4d lies far down, among the s bands, which pull its lower mark down to −7.3 eV, and can pull its centre too, which comes out at −2.81 eV, so neither is given as a value.", "The highest energy at which K 3p holds most of the states is −14.35 eV, and the next band begins 2.55 eV above that."]}, "run_times": {"this_property": ["Our DFT code, r²SCAN+rVV10 single point with density of states (11 atoms, 100 k-points, 567-point k-mesh for the density of states): 42 s on 16 vCPUs (Intel Xeon)."]}}